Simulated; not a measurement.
{"formula": "CaBi2Ta2O9", "space_group": "Cmc2_1", "property": "dielectric response", "method": {"name": "r²SCAN perturbation theory, at 0 K", "program": "dft", "known_error": "In our tests of r²SCAN on salts of Pb or Bi, without spin–orbit coupling, the static permittivity was typically 17% from the measured one and up to 68% (12 crystals), and no electronic permittivity under 10 was compared with a measurement."}, "notes": ["r²SCAN can greatly overstate the polar distortion of a salt of Pb or Bi, and the frequencies and the static permittivity may then be well off.", "The indices and the reflectance, at normal incidence, hold well below the gap and above the vibrations, and the polarisability is by Clausius and Mossotti's relation. A single permittivity is a mean over directions, and the single index and the reflectance follow from the mean electronic permittivity. The principal indices are listed lowest first, and the birefringence is their spread.", "Tensors have x along a and y in the plane of a and b, and a Born tensor is that of the atom at its site's listed position, with a row for each direction of the field. An element's sites are numbered in the structure's order.", "The listed frequencies are harmonic, at Γ and transverse, with each degenerate set given once. Stability away from Γ wasn't calculated.", "The static permittivity is for a cell that keeps its shape, so it leaves out any part from a piezoelectric strain.", "The remaining notes are on the crystal's structure and ground state.", "With spin–orbit coupling a gap in r²SCAN is usually too narrow, so it needn't be nearer the real one than the gap without."], "caution": "The crystal's structure or ground state is in some doubt; see the notes after the results.", "structure": {"cell": {"a": 25.101, "b": 5.435, "c": 5.491}, "sites": [["Ca", "4a", 0, 0.2447, 0], ["Bi", "8b", 0.1989, 0.2213, 0.0418], ["Ta", "8b", 0.0815, 0.2525, 0.4659], ["O", "4a", 0, 0.3274, 0.4297], ["O", "8b", 0.0615, 0.0371, 0.7342], ["O", "8b", 0.0858, 0.4483, 0.1515], ["O", "8b", 0.1543, 0.1722, 0.4522], ["O", "8b", 0.251, 0.484, 0.2635]], "relaxed_in": "r²SCAN", "starting_structure": "a measured one from the Crystallography Open Database"}, "values": {"static_permittivity": 60.0, "electronic_permittivity": 5.19, "ionic_permittivity": 54.8, "refractive_index": 2.28, "principal_refractive_indices": [2.269, 2.275, 2.293], "birefringence": 0.024, "reflectance_below_the_gap": 0.152, "electronic_polarisability_Å3_per_formula_unit": 26.1, "static_permittivity_tensor": [[67.9, 0, 0], [0, 57.4, 0], [0, 0, 54.8]], "electronic_permittivity_tensor": [[5.15, 0, 0], [0, 5.26, 0], [0, 0, 5.17]], "born_charges_e": [{"site": "Ca", "mean": 2.5, "tensor": [[2.58, 0, 0], [0, 2.49, 0.04], [0, 0.26, 2.43]]}, {"site": "Bi", "mean": 4.5, "tensor": [[4.06, 0.87, -0.38], [0.53, 4.71, 0.27], [-0.07, 0.41, 4.72]]}, {"site": "Ta", "mean": 7.39, "tensor": [[7.55, -0.59, -0.32], [-0.09, 7.55, -0.59], [-0.16, 0.63, 7.07]]}, {"site": "O1", "mean": -3.09, "tensor": [[-5.22, 0, 0], [0, -2.08, 0.06], [0, -0.15, -1.97]]}, {"site": "O2", "mean": -2.87, "tensor": [[-1.82, -0.17, 0.3], [-0.11, -3.35, 1.63], [0.26, 1.71, -3.45]]}, {"site": "O3", "mean": -3.01, "tensor": [[-1.72, -0.01, 0.12], [0.04, -3.86, 2.08], [-0.13, 2.09, -3.45]]}, {"site": "O4", "mean": -2.96, "tensor": [[-4.38, 1.26, 0.56], [1.22, -2.34, 0.26], [0.27, 0.32, -2.15]]}, {"site": "O5", "mean": -2.75, "tensor": [[-2.37, -0.2, -0.3], [-0.48, -2.91, -0.17], [-0.26, 0.27, -2.96]]}], "infrared_active_frequencies_cm-1": [40, 43, 56, 72, 74, 86, 90, 120, 141, 145, 150, 153, 157, 158, 168, 172, 179, 180, 187, 199, 202, 217, 220, 224, 227, 233, 243, 251, 260, 261, 262, 272, 286, 292, 318, 322, 328, 328, 340, 348, 358, 383, 385, 433, 441, 452, 456, 463, 471, 504, 530, 568, 590, 593, 630, 640, 651, 657, 766, 786, 899], "permittivity_that_each_adds": [5.13, 5.45, 11.7, 1.12, 1.24, 1.91, 0.07, 1.24, 2.91, 1.41, 0.57, 0.0, 0.93, 0.78, 1.09, 1.35, 1.59, 0.38, 1.91, 0.74, 0.12, 4.97, 0.57, 0.05, 0.59, 0.09, 0.04, 0.15, 0.46, 0.24, 0.2, 0.45, 0.23, 0.52, 0.23, 0.25, 1.75, 0.0, 0.03, 0.02, 0.34, 0.0, 0.32, 0.09, 0.0, 0.02, 0.02, 0.0, 0.0, 0.4, 0.01, 0.0, 0.47, 0.46, 0.14, 0.05, 0.02, 0.01, 0.02, 0.0, 0.0], "other_optical_frequencies_cm-1": [51, 74, 82, 107, 135, 173, 199, 233, 250, 268, 308, 320, 365, 445, 458, 488, 557, 576, 642, 902], "highest_polar_longitudinal_frequency_cm-1": 900}, "measured": ["Measured: static permittivity 81 (bismuth layer-structured, m=2, ceramic, 298 K)."], "ground_state": {"method": "r²SCAN", "program": "dft", "energy_above_hull_meV_per_atom": 0, "magnetic_order": "none"}, "notes_on_the_results": {"notes": ["Of the 54.8 that the ions add to the mean permittivity, 11.7 comes from the vibration at 56 cm⁻¹ (kinetic energy 70% Bi, 16% Ta and 13% O), 5.45 from that at 43 cm⁻¹ (63% Bi and 26% Ta) and 5.13 from that at 40 cm⁻¹ (54% Bi, 32% Ta and 10% O). The polar vibrations' mean frequency, weighted by what each adds and taken over inverse squares, is 69 cm⁻¹.", "The lowest optical vibration's kinetic energy is 54% Bi, 32% Ta and 10% O, and the highest one's 100% O.", "The remaining notes are on the crystal's structure and ground state.", "Learned potentials relaxed some other structures of this formula and put them higher, and DFT didn't calculate them, so one may still be lower.", "Without spin–orbit coupling, a wide gap in r²SCAN of an oxide of Bi is typically within about 10% of the measured edge of absorption."]}, "run_times": {"this_property": ["r²SCAN DFPT Γ-point phonons, permittivity and Born charges with their ground state (28 atoms, 36 k-points, further k-points of its own for the field's response): 5.5 min on 4 vCPUs (Intel Xeon 6975P-C).", "r²SCAN DFPT Γ-point phonons with their ground state (28 atoms, 100 k-points): 2.7 min on 16 vCPUs (AMD EPYC).", "Together these used 65 vCPU-minutes."]}}